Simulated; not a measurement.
{"formula": "CaMgSe2", "space_group": "R-3m", "property": "point defect", "of": {"defect": "Se vacancy"}, "method": {"name": "DD-RSH-CAM supercell at one k-point, with the atoms held where r²SCAN left them after a search in PBEsol, and corrected for its size", "program": "VASP 6.6.1, with our DFT code for the band gap and the permittivities, and pydefect 0.10.1 for the correction", "known_error": "Seven anion vacancies' levels were 0.2 eV from measured ones on average."}, "notes": ["Charges from +2 to 0 were calculated, in a supercell of 48 atoms whose images lie 10.7 Å apart. There, at one mean-value k-point, away from Γ, VASP relaxed seven defect structures with PBEsol, and then, with r²SCAN, the best at each charge that the defect held. A relaxation stops, often at its first step in the second functional, once it is predicted to gain under 4 meV more in the first or 8 meV in the second, and that gain is counted. One that runs out of steps may have up to 50 meV left. The size correction (after Kumagai and Oba) uses a static permittivity of 13.6 to 13.7 by axis.", "The remaining notes are on the crystal's structure and ground state.", "The gap in r²SCAN is typically 20 to 30% too narrow, by our tests."], "caution": "Some of these results are doubtful; see the notes after them.", "values": {"host_band_gap_eV": 3.93, "stable_charges": [2, 1, 0], "further_charges_may_be_stable": true, "transition_levels": [{"charges": "+2/+1", "above_valence_band_eV": 2.07, "below_conduction_band_eV": 1.85}, {"charges": "+1/0", "above_valence_band_eV": 2.71, "below_conduction_band_eV": 1.22}]}, "structure": {"cell": {"a": 4.034, "c": 19.771}, "sites": [["Ca", "3a", 0, 0, 0], ["Mg", "3b", 0, 0, 0.5], ["Se", "6c", 0, 0, 0.2433]], "relaxed_in": "r²SCAN", "starting_structure": "a calculated one from the Alexandria database"}, "ground_state": {"method": "r²SCAN", "program": "our DFT code", "energy_above_hull_meV_per_atom": 27, "magnetic_order": "none"}, "notes_on_the_results": {"notes": ["VASP then ran DD-RSH-CAM on three of the defect's structures and on the perfect cell, with the atoms held. Those are the states that were stable in r²SCAN or might become so, and the hybrid hasn't tested any other charge. The valence-band top is the perfect cell's highest level, moved by r²SCAN's step from its k-point to the true top, and the gap of 3.9 eV is DD-RSH-CAM's by our DFT code. DD-RSH-CAM's share of exact exchange falls from 100% at short range to 18% at long range, which is the inverse of the crystal's electronic permittivity, and is half way between at 0.4 Å.", "As the Fermi level rises through the gap, the defect's charge goes from +2 to +1, then 0. (+2/+1) lies 2.07 eV above the valence-band top and 1.85 eV below the conduction-band bottom. (+1/0) lies 2.71 eV above the valence-band top and 1.22 eV below the conduction-band bottom. No negative state was found to be stable in the gap.", "Counting from the valence-band top, the study from r²SCAN's energies, in HSE06's gap of 3.4 eV, has (+2/+1) at 1.69 eV; (+1/0) at 2.38 eV. That puts (+2/+1) 1.67 eV and (+1/0) 0.98 eV below HSE06's conduction-band bottom.", "At a charge of +2, its 3 nearest Mg (at first 2.78 Å away) move about 0.35 Å outwards, and its 3 nearest Ca (at first 2.93 Å away) move about 0.25 Å outwards. At a charge of +1, with one unpaired electron and 50% of the atoms' spin on three Ca and two Se, its 3 nearest Mg (at first 2.78 Å away) move about 0.2 Å outwards, and its 3 nearest Ca (at first 2.93 Å away) move by under 0.05 Å on average. At a charge of 0, its 3 nearest Mg (at first 2.78 Å away) move about 0.1 Å inwards, and its 3 nearest Ca (at first 2.93 Å away) move about 0.05 Å inwards.", "No run was made at a negative charge, since the search stops where PBEsol shows no level of the defect's own for more electrons, so such a state isn't ruled out."]}, "run_times": {"this_property": ["Our DFT code, r²SCAN DFPT permittivity and Born charges with their ground state (4 atoms, 108 k-points, further k-points of its own for the field's response): 21 s on 4 vCPUs (AMD EPYC).", "Our DFT code, RPA@r²SCAN dielectric matrix at one q-point with its ground state (4 atoms, 4 k-points, 834 empty bands, 150 eV screening cutoff): 13 s on 4 vCPUs (Intel Xeon).", "Our DFT code, DD-RSH-CAM single point (4 atoms, 108 k-points): 17 s on 16 vCPUs (Intel Xeon).", "Our DFT code, r²SCAN single point (4 atoms, 108 k-points): 3 s on 4 vCPUs (Intel Xeon).", "Our DFT code, HSE06 single point (4 atoms, 108 k-points): 6 s on 16 vCPUs (Intel Xeon).", "Our DFT code, r²SCAN single point with band energies (4 atoms, 196 k-points, bands at 4 k-points): 4 s on 4 vCPUs (Intel Xeon).", "Our DFT code, r²SCAN DFPT Γ-point phonons, permittivity and Born charges with their ground state (4 atoms, 108 k-points, further k-points of its own for the field's response): 26 s on 4 vCPUs (AMD EPYC).", "pydefect, finite-size charge corrections, 8 runs: 2 to 4 s each on 4 vCPUs, summing to 23 s.", "Its runs, timed or not, include those on the perfect crystal, and the semilocal search for the defect's structures."]}}